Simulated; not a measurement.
{"formula": "C8H6FKO3", "space_group": "P2_1/c", "property": "relaxed structure and formation energy", "method": {"name": "r²SCAN+rVV10", "program": "dft", "known_error": "On molecular and organic crystals with hydrogen in our tests, none with a Hubbard U, it put 14 formation energies 0.1 eV per atom below their measured enthalpies, and made volumes 5% too small, on average. Its competing phases and elements may have used any of our builds. Put on one zero, their energies agreed within 0.13 meV per atom in nine of ten, but about one magnetic run in fifty ended in another state."}, "notes": ["The hull is built from a list of measured and predicted phases of these elements, in the same method. Most of those were relaxed by a learned potential and then loosely by DFT, which in a few left the potential's cell as it was.", "The formation energy leaves out zero-point energy, which matters with so much hydrogen.", "An organic compound can lie far above the hull and still keep, since its bonds change only over high barriers.", "The groups are judged by their atoms' distances, and leave out bonds to metals.", "A label such as H1 counts that element's sites, in the structure's order.", "The formation energy is relative to bcc K, H₂ molecules, graphite, O₂ molecules and F₂ molecules.", "Our list of phases has no other structure of this formula, so none was compared.", "The gap in r²SCAN+rVV10 is typically 20 to 30% too narrow, by our tests."], "values": {"formation_energy_eV_per_atom": -0.567, "energy_above_hull_meV_per_atom": 255, "cohesive_energy_eV_per_atom": 5.1, "band_gap_eV": 3.75, "gap_is_direct": true, "least_direct_gap_eV": 3.75, "density_g_per_cm3": 1.74, "volume_Å3_per_atom": 10.48, "magnetic_order": "none", "covalent_groups_of_non_metals_per_formula_unit": {"C8H6FO3": 1}, "dimensions_of_bonding": 2, "is_polar": false, "nearest_neighbours_Å": {"H–C": 1.08, "C–O": 1.25, "C–F": 1.35, "K–O": 2.66}, "neighbours": {"K": "7 O at 2.66 to 2.91 Å", "H1, H2, H3, H4, H5 and H6": "1 C at 1.08 to 1.10 Å", "C1": "2 O at 1.25 and 1.26 Å (126° apart) and 1 C at 1.53 Å", "C2": "2 H at 1.09 and 1.10 Å (108° apart), 1 O at 1.42 Å and 1 C at 1.53 Å (O–C–C 111°)", "C3": "1 O at 1.37 Å and 2 C at 1.39 and 1.40 Å", "C4, C5, C6 and C7": "1 H at 1.08 to 1.09 Å and 2 C at 1.38 to 1.40 Å (C–C–C 118 to 120°)", "C8": "1 F at 1.35 Å and 2 C at 1.38 and 1.39 Å", "O1 and O2": "1 C at 1.25 to 1.26 Å and 3 K at 2.66 to 2.91 Å", "O3": "2 C at 1.37 and 1.42 Å (117° apart) and 1 K at 2.91 Å", "F": "1 C at 1.35 Å"}, "shortest_distances_of_other_pairs_Å": {"K–C": 3.14, "K–K": 3.87}, "lowest_mixture_of_other_formulas": [{"formula": "KF·2H2O", "space_group": "Pmc2_1", "share_of_atoms": 0.421, "formation_energy_eV_per_atom": -1.552, "structure_is_from": "the Materials Project"}, {"formula": "C", "share_of_atoms": 0.421}, {"formula": "H2O", "space_group": "R-3", "share_of_atoms": 0.158, "formation_energy_eV_per_atom": -1.067, "structure_is_from": "the Materials Project"}], "energy_above_that_mixture_meV_per_atom": 255}, "structure": {"cell": {"a": 17.627, "b": 6.784, "c": 6.664, "beta": 92.54}, "sites": [["K", "4e", 0.0643, 0.0147, 0.2422], ["H", "4e", 0.1973, 0.7382, 0.1444], ["H", "4e", 0.2337, 0.5312, 0.2802], ["H", "4e", 0.2491, 0.1839, 0.1575], ["H", "4e", 0.3262, 0.6894, 0.1466], ["H", "4e", 0.3802, 0.1796, 0.0261], ["H", "4e", 0.4544, 0.6957, 0.0107], ["C", "4e", 0.1132, 0.5271, 0.2276], ["C", "4e", 0.1925, 0.5784, 0.1612], ["C", "4e", 0.2796, 0.0008, 0.4114], ["C", "4e", 0.2946, 0.1027, 0.2352], ["C", "4e", 0.3367, 0.6078, 0.0114], ["C", "4e", 0.3672, 0.101, 0.1619], ["C", "4e", 0.4092, 0.6112, 0.937], ["C", "4e", 0.4233, -0.0052, 0.2662], ["O", "4e", 0.0768, 0.1081, 0.6387], ["O", "4e", 0.091, 0.6281, 0.3725], ["O", "4e", 0.2074, 0.0173, 0.4768], ["F", "4e", 0.4943, -0.0086, 0.1972]], "relaxed_in": "r²SCAN+rVV10", "before_relaxation": {"source": "a measured one from the Crystallography Open Database", "space_group": "P2_1/c", "cell": {"a": 18.354, "b": 6.947, "c": 6.597, "beta": 93}, "sites": [["K", "4e", 0.0625, 0.02, 0.2481], ["H", "4e", 0.1925, 0.7177, 0.1593], ["H", "4e", 0.2237, 0.5336, 0.2819], ["H", "4e", 0.2421, 0.1569, 0.1677], ["H", "4e", 0.3195, 0.6583, 0.1504], ["H", "4e", 0.3591, 0.1569, 0.0391], ["H", "4e", 0.4364, 0.6537, 0.0184], ["C", "4e", 0.1105, 0.5301, 0.2406], ["C", "4e", 0.1873, 0.5768, 0.1755], ["C", "4e", 0.2706, 0.0012, 0.4222], ["C", "4e", 0.2815, 0.0941, 0.2397], ["C", "4e", 0.3274, 0.593, 0.027], ["C", "4e", 0.3507, 0.0943, 0.1637], ["C", "4e", 0.3966, 0.5907, 0.9485], ["C", "4e", 0.4064, 0.0032, 0.2703], ["O", "4e", 0.0763, 0.1046, 0.6505], ["O", "4e", 0.0884, 0.6318, 0.3797], ["O", "4e", 0.2007, 0.0161, 0.4894], ["F", "4e", 0.4737, 0.0048, 0.1957]]}}, "measured": ["Measured at 200 K: a = 18.354 Å, b = 6.947 Å, c = 6.597 Å and β = 93.00° (Smith, Acta Crystallographica C, 2017; COD 2020928). The relaxed volume is 5.2% smaller. In the measured cell, the relaxed fractional coordinates put the farthest atom 0.45 Å from its measured place."], "notes_on_the_results": {"notes": ["DFT reaches this structure both by itself and after a learned potential has taken the relaxation's first steps. No distortion of lower symmetry was looked for, except any that an order of spins or orbitals brings, so the crystal may be unstable against one.", "Its volume ends 5% smaller than in the measured structure from which it began. The calculation leaves out thermal and zero-point expansion.", "The strongest bonds, judged by their lengths, form layers, and the shortest contact between those is H–F at 2.53 Å. Between atoms other than H it is F–F at 2.65 Å.", "No moments survive from a start with parallel spins.", "The band gap is direct, at the zone-boundary point k = (0.5, 0, 0). Here k is in the reciprocal axes of the conventional cell."]}, "run_times": {"relaxation_and_ground_state": ["The learned potential PET-MAD, first guess at the structure, which DFT may not use (76 atoms): 49 s on 4 vCPUs (AMD EPYC).", "r²SCAN+rVV10 single point, 2 runs (76 atoms, 12 k-points, spin-polarised): 11 to 15 s each on 16 vCPUs (AMD EPYC).", "r²SCAN+rVV10 relaxation, 4 runs (76 atoms): from 16 s (60 k-points, 2 steps) to 51 s (12 k-points, 14 steps) on 16 vCPUs (AMD EPYC), summing to 2.0 min.", "r²SCAN+rVV10 single point with band energies, 2 runs (76 atoms, 12 k-points): 15 s (bands at 13 k-points) and 30 s (bands at 56 k-points) on 16 vCPUs (AMD EPYC).", "Together these used 55 vCPU-minutes."]}}